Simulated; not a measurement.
{"formula": "LaPO4", "space_group": "I4_1/amd", "property": "band gap under pressure", "method": {"name": "r²SCAN, from cells of slightly less and more volume with the shape and atoms relaxed, at 0 K", "program": "dft", "known_error": "In our tests of r²SCAN on nine mostly stiff crystals without moments, the gap's dE/d ln V was on average 1.0 eV from the measured one and its dE/dP 7 meV per GPa, though a soft crystal's error per GPa can be many times that."}, "notes": ["The remaining notes are on the crystal's structure and ground state.", "The gap in r²SCAN is typically 20 to 30% too narrow, by our tests."], "structure": {"origin_choice": 2, "cell": {"a": 7.233, "c": 6.326}, "sites": [["La", "4a", 0, 0.75, 0.125], ["P", "4b", 0, 0.25, 0.375], ["O", "16h", 0, 0.0811, 0.2255]], "relaxed_in": "r²SCAN", "starting_structure": "a calculated one from the Open Quantum Materials Database"}, "values": {"gap_slope_with_pressure_meV_per_GPa": 51.3, "gap_slope_with_log_volume_eV": -6.05, "least_direct_gap_slope_with_log_volume_eV": -6.05, "hydrostatic_bulk_modulus_GPa": 118}, "measured": ["Measured on LaPO4 (P21/c): bulk modulus 117 GPa (polycrystal).", "Measured on LaPO4 (monazite, P21/c): bulk modulus 99 GPa."], "ground_state": {"method": "r²SCAN", "program": "dft", "energy_above_hull_meV_per_atom": 42, "band_gap_eV": 5.48, "magnetic_order": "none"}, "notes_on_the_results": {"notes": ["With 2% less and more volume (steps of 0.02 in ln V), and the shape and atoms relaxed, the pressure changes by +2.51 and −2.20 GPa, which is a bulk modulus of 118 GPa. Each 1% of volume changes a by 0.45% and c by 0.10%.", "The r²SCAN gap changes by +122 meV when squeezed and by −119 meV when stretched, so dE/d ln V is −6.05 eV and dE/dP is 51.3 meV per GPa.", "The gap stays direct, so the least direct gap has nearly the same slope.", "The remaining notes are on the crystal's structure and ground state.", "The crystal lies 42 meV per atom above another structure of this formula, a measured one (COD 9001647) in space group P2_1/c."]}, "run_times": {"this_property": ["r²SCAN relaxation in a fixed cell, 5 runs (12 atoms, 6×6×6 k-mesh): from 4 s to 9 s (both of those: 3 steps) on 16 vCPUs, summing to 36 s.", "r²SCAN single point with band energies, 3 runs (12 atoms, 4×4×4 k-mesh, bands at 38 k-points): 12 to 13 s each on 4 vCPUs (Intel Xeon), summing to 38 s.", "Together these used 12 vCPU-minutes."]}}